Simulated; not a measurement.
{"fragment": "Ru(CH2CHCHCH2)(PhEt)", "formula": "RuC12H16", "covered_by": "H*, 20 in the cell, or 11.8 a nm²", "abbreviations": {"PhEt": "ethylbenzene, C8H10"}, "face": "Ru(10-15)", "about": "Part of a network of reactions for the thermal atomic layer deposition of Ru on itself. The slab was cut from the crystal at rev-vdW-DF2's lattice (a = 2.711, c = 4.276 Å), and is 7.2 Å thick, with its lowest 50% of atoms held. It has narrow (0001) terraces, between steps of both close-packed sorts. In rev-vdW-DF2's tests of this slab with Cl, CO and an adatom, a finer k-mesh than the energies' moved an energy of adsorption by up to 0.01 eV (0.6%), a wider cell (where the site was the same) by 0.01 eV (0.6%), and more held layers by 0.13 eV (7.0%), where the percentages are of those energies' mean size.", "method": "Plane-wave PAW DFT in our DFT code. rev-vdW-DF2 made the structures and vibrations, from starts that learned potentials proposed, and r²SCAN+rVV10, optB88-vdW and RPBE are single points on those structures. optB88-vdW is close kin to rev-vdW-DF2, so their agreement shows little. RPBE has no dispersion, so it binds large fragments too weakly, to the slab and to each other. A star marks what is adsorbed. Energies are electronic, with no zero-point energy unless they say so. PET-MAD ran with D3 dispersion. The slab is Ru100, with its lowest 50 atoms held, in a cell of 1.69 nm² by 27.5 Å, with a dipole correction. Its k-mesh is 2×2 shifted for structures and 2×2 shifted for energies, which are extrapolated from a Gaussian smearing of 0.2 eV. Each energy had a search for lower electronic states. rev-vdW-DF2's also tested for a magnet, and the other methods have spin only where it found one. In a bond or a structure the slab's atoms are marked (s) and the layer's (l), and z is from the slab's highest atom under the layer alone. Atoms count as bonded within 1.22 times the sum of their covalent radii plus 0.1 Å, and hollows of different stacking aren't told apart. Wavenumbers are with the slab held still, so by the reduced mass the stretch of a bond to one of its atoms is too low, by up to about half where that atom is much the lighter. The layer is held still too, so the stretch of a heavy atom's bond to one of its light atoms can be several times too low. The layer's copies are spectators, and whatever the equation names is added to them. Every structure has that same count, which stay whole on the slab but are arranged anew, and its energy is taken against the layer alone, as its own search arranged it, which needn't be the lowest way. What is added can squeeze the spectators into the rest of a small cell, which can cost more than on a wide face at this coverage. Only a metal atom that is added, bare or in a complex, may bond to spectators, and not if one of its ligands is their like. Any other bond to one counts as another species, and so as another step. Whether such a layer would form, or last at a process's temperature, isn't tested here.", "the_layer_alone_in_rev-vdW-DF2": {"copies_by_their_bonds": {"H to 3 Ru": 10, "H to 2 Ru": 10}}, "known_errors": ["Against 9 binding energies of H, O and small molecules on Ru, Rh and Ir, derived from measurements, the mean absolute error was 0.33 eV (29% of the mean size) in rev-vdW-DF2, 0.49 (43%) in r²SCAN+rVV10, 0.33 (29%) in optB88-vdW and 0.29 (25%) in RPBE. In rev-vdW-DF2, all of them were too strong. RPBE's error is mostly that of NH₃ and two alkanes, which it binds too weakly or not at all. In rev-vdW-DF2, 7 differences between them of over 0.2 eV (0.61 on average) were 25% off, and 100% had the right sign. So rev-vdW-DF2 missed our pass mark (0.2 eV and 25%, with differences under 50% off and 85% right in sign). Trends between faces are barely tested. No measured case had a halogen, a precursor or a large ligand, or was on Mo or a compound.", "In all 26 whole reactions that were checked against tabulated enthalpies (of metal halides, carbonyls and RuO₄), all four methods put the way from the gaseous precursor to the film too far uphill, by a mean 1.6 to 1.9 eV a molecule (47% to 57% of the mean size). Their spread doesn't show this error, and how it's shared among the steps is unknown.", "That check is of clean faces. Among spectators only two values were checked, water's binding among O on Ru and CO's barrier to burning among O on Rh (with 0.44 of a layer, against the measured 0.5), and the mean absolute error was 0.18 eV (20% of the mean size) in rev-vdW-DF2, 0.33 (37%) in r²SCAN+rVV10, 0.18 (21%) in optB88-vdW and 0.27 (30%) in RPBE. These are too few for a pass.", "A lower arrangement may exist. A fragment that is no step's reactant has seldom had such a start.", "Of 161 random states and tops on covered faces, a search twice as long from another seed found one lower by over 0.1 eV for 29 (18%), by 1.12 eV at most, and only a higher one for 25. It found one for 1 of the 2 that had none.", "In 14 random cases with no spin in the narrower cells, VASP's r²SCAN+rVV10 gave the saddles' heights over their two ends within 0.008 eV of this program's on average (1.0% of their mean size), and 0.04 eV at worst."], "search": "The learned potential PET-MAD relaxed 56 starts, and then 48 changes to the lowest. The starts brought the free molecule down onto the layer or into a hole in it, or took its poses from the clean face, so a lower form may lie behind a barrier. Another learned potential relaxed the lowest again. DFT relaxed 7 of the proposed structures. The given state is from one that was taken from the path of a step.", "reaction": "Ru(CH2CHCHCH2)(PhEt)(g) → Ru(CH2CHCHCH2)(PhEt)*", "its_energy_eV": {"covered": {"rev-vdW-DF2": -3.06, "r²SCAN+rVV10": -3.52, "optB88-vdW": -2.82, "RPBE": 0.04, "range": "3.56 eV, 151% of their mean size (0.70 eV without RPBE)", "signs": "differ, but only by RPBE's"}, "clean": {"rev-vdW-DF2": -5.05, "r²SCAN+rVV10": -5.55, "optB88-vdW": -4.97, "RPBE": -2.28}}, "entrance": "PET-MAD pressed the molecule through the layer onto the slab and lifted it off in several ways, and DFT relaxed only the highest point of the lowest one or two, with the height of its centre held and springs that keep its bonds from stretching far, which can raise it. A point whose layer then moved by over 0.8 Å is passed over, so the easiest way in may be lower. It lay 3.3 Å from the slab, and at -0.55 eV against the free molecule in rev-vdW-DF2. So no clear barrier over the gas was seen, but the potential may hide one further in.", "in_rev-vdW-DF2": {"bonded": "Ru to 5 Ru; C to 1 Ru (×7)", "bonded_on_the_clean_face": "Ru to 5 Ru; C to 1 Ru (×6)", "bonds_to_the_slab_Å": {"Ru1–Ru(s)": [2.55, 2.61, 2.67, 2.69, 2.74], "C2–Ru(s)": [2.18], "C5–Ru(s)": [2.23], "C7–Ru(s)": [2.29], "C9–Ru(s)": [2.27], "C20–Ru(s)": [2.26], "C22–Ru(s)": [2.46], "C24–Ru(s)": [2.24]}, "own_bonds_Å": {"C2–C5": 1.43, "C5–C7": 1.45, "Ru1–C9": 2.29, "C7–C9": 1.44, "Ru1–H10": 2.01, "C12–C16": 1.53, "C16–C19": 1.5, "C19–C20": 1.45, "C20–C22": 1.44, "C22–C24": 1.43, "Ru1–C26": 2.18, "C24–C26": 1.46, "C19–C28": 1.39, "C26–C28": 1.45}, "bader_charge_e": -0.33, "bader_charges_e": {"Ru1": 0.24, "C2": -0.17, "C5": -0.09, "C7": -0.1, "C9": -0.21, "C12": 0.03, "C16": 0.05, "C19": 0.01, "C20": -0.11, "C22": -0.1, "C24": -0.11, "C26": -0.1, "C28": -0.08}, "work_function_eV": {"the_layer_alone": 5.53, "with_it": 4.37}, "wavenumbers_cm-1": "56 71 75 93 109 117 125 141 158 170 180 197 228 257 270 275 315 355 357 381 386 432 482 488 543 573 583 659 688 708 723 760 764 787 804 826 845 870 884 895 903 922 959 978 990 1011 1023 1036 1042 1058 1102 1139 1152 1170 1209 1231 1273 1310 1312 1330 1356 1360 1373 1391 1411 1418 1420 1427 1448 1450 1491 2579 2890 2908 2944 2970 3002 3009 3012 3014 3041 3053 3058 3059 3064 3065 3075", "to_the_nearest_spectators_Å": ["H17–H(l) 2.15", "H3–H(l) 2.31", "C20–H(l) 2.39"]}, "doubts": ["Some of these results are doubtful; see the notes after them."], "notes_on_the_results": {"doubts": ["Ru(CH2CHCHCH2)(PhEt)* has a ring that lies on the surface, and holds its Ru by only one carbon, so it's well on the way to splitting.", "Ru(CH2CHCHCH2)(PhEt)* on the clean face has a ring that lies on the slab, and holds its Ru by only one carbon, so it's well on the way to splitting."]}, "run_times": ["a search for a fragment's layers with the learned potential PET-MAD (140 atoms): 1,670 s on 16 vCPUs (AMD EPYC).", "anneals by molecular dynamics, and relaxations with a learned potential, and not DFT (120 atoms): 63 s on one shared H100.", "relaxations with a learned potential, and not DFT, 2 runs (120 to 149 atoms): 1 to 2 s each on one shared H100.", "rev-vdW-DF2 relaxation of a slab in our DFT code, 11 runs (120 to 149 atoms): 158 to 2,677 s each on 16 vCPUs (AMD EPYC, Intel Xeon).", "rev-vdW-DF2 single point on a slab in our DFT code, with a search for lower electronic states, 5 runs (120 to 149 atoms): 84 to 1,180 s each on 16 vCPUs (AMD EPYC, Intel Xeon).", "a search for a fragment's poses with the learned potential PET-MAD (129 atoms): 3,362 s on 16 vCPUs (Intel Xeon).", "a search for a fragment's poses among spectators with the learned potential PET-MAD (149 atoms): 2,726 s on 16 vCPUs (Intel Xeon).", "r²SCAN+rVV10 single point on a slab in our DFT code, with a search for lower electronic states, 3 runs (120 to 149 atoms): 261 to 768 s each on 16 vCPUs (AMD EPYC, Intel Xeon).", "optB88-vdW single point on a slab in our DFT code, with a search for lower electronic states, 3 runs (120 to 149 atoms): 77 to 190 s each on 16 vCPUs (AMD EPYC, Intel Xeon).", "RPBE single point on a slab in our DFT code, with a search for lower electronic states, 3 runs (120 to 149 atoms): 51 to 128 s each on 16 vCPUs (AMD EPYC, Intel Xeon).", "rev-vdW-DF2 force constants of an adsorbate by finite differences in our DFT code, 5 runs (149 atoms): 1,851 to 2,290 s each on 16 vCPUs (AMD EPYC, Intel Xeon).", "rev-vdW-DF2 relaxation with a molecule's height held in our DFT code, with the learned potential PET-MAD choosing the steps, 2 runs (149 atoms): 696 to 814 s each on 16 vCPUs (AMD EPYC)."]}